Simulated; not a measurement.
{"formula": "BiSbTe3", "space_group": "P2/m", "property": "barrier to an ion's migration", "of": {"ion": "Te", "charge": -2, "mechanism": "vacancy", "path": "the easiest"}, "method": {"name": "r²SCAN+rVV10 in a supercell, on paths from nudged elastic bands in the learned potential PET-MAD", "program": "The DFT code, with UPET 0.3.1 and ASE 3.30 for the paths", "known_error": "For doubly charged ions in crystals without moments we have compared only four barriers with measurements, which plain r²SCAN missed by 0.1 to 0.3 eV, three of them too low."}, "notes": ["The barrier is the least energy, above the lowest form of one isolated vacancy, at which the hops that were found join into an endless path. The energy to make the vacancy, its binding to other defects, and zero-point motion are left out.", "The potential's own figures and the size corrections come from structures that the learned potential PET-MAD relaxed and DFT didn't. The potential was trained on r²SCAN, and has no notion of charge.", "Each energy has its own size correction, for the strain between the defect and its periodic copies, which the potential finds in a cell of 240 atoms.", "An element's sites are numbered in the order in which the structure lists them.", "The search follows a limited number of forms and hops, and can miss a lower path.", "Fixed settings of the search for hops, unless a run says otherwise: BFGS relaxes the defect's forms to 0.015 eV/Å or for 150 steps, whichever comes first. Each hop is first relaxed halfway along, in up to 5 of the roomiest ways past the atoms in between. Only hops that may bear on a barrier, and a few more, get a band, by one of those ways. Another way gets one only if its middle lies below that band's top, so a lower way can be missed. A band starts with 5 to 9 images between its ends, and has springs of 1 eV/Å² and the improved tangent. FIRE moves it to 0.3 eV/Å or for 25 steps, and then, with its top image climbing and looser limits for the others, to 0.04 eV/Å or for 80 steps. A band that passes a resting place is split there. A top image that hasn't settled is then moved on its own, by BFGS. A hop is given up if its ends relax to other places, if over 0.12 eV/Å is left on its top image, or if an atom jumps over 2.2 Å between images. In a larger cell BFGS relaxes each form and saddle to 0.01 eV/Å or for 110 steps, with a saddle kept from moving along its band. Any band still running 120 minutes into the search is stopped, and so is any relaxation at 180 minutes.", "Fixed settings of DFT's correction of a hop: it takes up to 10 quasi-Newton steps, which start from the potential's force constants and move no atom over 0.2 Å. They end once the next is predicted to change the energy by under 0.02 eV, or 0.06 after the last that is allowed, and that change is added. A saddle whose first forces reach 0.15 eV/Å (rms) is also tested by a step off it, if any step is left.", "The values leave out spin–orbit coupling.", "The remaining notes are on the crystal's structure and ground state.", "The ground state's two gaps alone don't show whether spin–orbit coupling has inverted the bands.", "Without spin–orbit coupling, the gap in r²SCAN+rVV10 of a compound of Pb, Bi or Po can be far wider than the real one, as it is in PbTe and Bi₂Te₃.", "With spin–orbit coupling a gap in r²SCAN+rVV10 is usually too narrow, unless the bands are inverted, so it needn't be nearer the real one than the gap without."], "caution": "Some of these results are doubtful; see the notes after them.", "structure": {"cell": {"a": 7.521, "b": 4.338, "c": 10.715, "beta": 103.49}, "sites": [["Bi", "2m", 0.3964, 0, 0.1946], ["Sb", "2n", 0.1015, 0.5, 0.8087], ["Te", "1a", 0, 0, 0], ["Te", "1e", 0.5, 0.5, 0], ["Te", "2m", 0.207, 0, 0.6467], ["Te", "2n", 0.2762, 0.5, 0.3593]], "relaxed_in": "r²SCAN+rVV10", "starting_structure": "an ordered model of a disordered alloy, made by putting other elements into a structure from the Materials Project or the Crystallography Open Database and relaxing it with the learned potential PET-OMat"}, "values": {"barrier_eV": 1.16, "path_crosses_the_crystal": "along b", "hops_calculated_in_DFT": [{"between": "Te3 and Te4", "length_Å": 3.9, "saddle_above_the_lowest_form_eV": 1.16}, {"between": "Te3 and Te3", "length_Å": 4.34, "direction": "along b", "saddle_above_the_lowest_form_eV": 1.2}], "energy_above_the_lowest_form_eV": {"Te3": 0.0, "Te1": 0.14, "Te4": 0.24, "Te2": 0.33}, "neighbours_of_the_moving_ion": {"at_the_limiting_saddle": "2 Bi at 2.93 to 3.24 Å and 2 Sb at 3.95 to 4.41 Å", "nearest_other_atom_there": "Te at 3.60 Å", "nearest_Bi_there_had_they_not_moved": "3.50 to 3.90 Å", "nearest_Bi_when_it_is_on_its_lattice_site": "2 at 3.06 Å"}, "size_correction_in_the_barrier_eV": -0.03, "by_the_learned_potential_alone": {"barrier_eV": 1.05, "energies_along_the_limiting_hop_without_size_correction_eV": [0.0, 0.15, 0.77, 1.06, 1.08, 0.9, 0.4, 0.24, 0.18], "limiting_hop_bows_by_Å": 0.3}}, "ground_state": {"method": "r²SCAN+rVV10", "program": "dft", "energy_above_hull_meV_per_atom": 0, "magnetic_order": "none"}, "notes_on_the_results": {"notes": ["The supercell has 60 atoms and repeats every 11.6 Å, with the crystal's lattice held. The vacancy is made by removing Te²⁻, against a uniform background charge, so no polaron goes with it.", "As the potential relaxes it, without DFT, the vacancy is lowest at Te3. It is 0.06 eV higher at Te1, 0.24 eV higher at Te4 and 0.25 eV higher at Te2.", "On the potential's vacancy and saddle, r²SCAN+rVV10 found forces of 0.13 eV/Å (rms). Relaxing them in r²SCAN+rVV10 moved atoms by up to 0.19 Å. That took 2 steps for the vacancy and 2 steps for the saddle.", "Of 22 candidate hops, the potential has a finished band for 16. With no correction for the cell's size, it has the limiting hop's top at 1.08 eV. The lowest hops that this calculation left to the potential are one from Te4 to Te4, of 3.96 Å in the ac plane, with its top at 1.18 eV; one from Te3 to Te3, of 3.87 Å in the ac plane, at 1.36 eV; one from Te3 to Te4, of 4.46 Å along ⟨110⟩, at 1.37 eV. Those with no finished band include one from Te4 to Te2, of 6.29 Å, whose roughly relaxed middle lies at 1.32 eV.", "No barrier is given for all three directions, since one candidate hop's saddle wasn't reached or wasn't sought, and the learned potential's rough energy halfway along it leaves open that this hop gives a lower path.", "To the potential this lattice is squeezed, with a mean pressure of 0.8 GPa, which can shift its own values.", "In the supercell the potential has 1.08 eV for the saddle that limits its own easiest path, and on the same structures, with no atom moved, a second potential, PET-OMat, has 1.08 eV."]}, "run_times": {"this_property": ["The learned potential PET-MAD, relaxations and nudged elastic bands for a vacancy's hops, then single points of the smaller cell in PET-OMat (59 atoms, at least 16 paths, minima and saddles relaxed again with 239 atoms): 19 min on 16 vCPUs (AMD EPYC).", "The learned potential PET-MAD, finite-difference Hessian to precondition DFT's steps, 6 runs (59 atoms): 32 to 44 s each on 4 vCPUs, summing to 3.5 min.", "r²SCAN+rVV10 single point, 19 runs (59 atoms, 4 k-points, charged cell): 18 to 32 s each on 16 vCPUs (AMD EPYC), summing to 7.5 min.", "Together these used 7.3 vCPU-hours."]}}